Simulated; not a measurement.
{"title": "On amorphous SiO₂ with 1.4 free OH per nm², SOBr₂ hands one Br to one Si atom, while the rest of it bonds to an O atom", "sort": "barrier of a ligand's transfer to an oxide", "process": "A model of a step in thermal atomic layer etching. Materials and reagents are varied systematically, so this pair needn't be a known or workable etch.", "equation": "O* + SOBr₂ → O–SOBr* + Br*", "notation": "A star marks what is bound to the surface. Each gas is the one written molecule, though some would condense or form dimers, as those of Al and Ga do strongly.", "surface": "amorphous SiO₂ with 1.4 free OH per nm². The reacting atom is one of the top Si atoms, chosen for its low coordination. It starts with 4 O as neighbours. Only paths that hand the ligand to that atom were searched.", "series": [{"series": "On oxides, SOBr₂ hands one Br to a metal atom, while the rest of it bonds to an O atom", "what_changes": "the surface", "here": "amorphous SiO₂ with 1.4 free OH per nm²"}], "method": {"slab": "The slab was cut from a glass that the learned potential PET-MAD-S 1.6 quenched from the melt, and that r²SCAN+rVV10 relaxed to zero stress. Its lower part is held, and the cut bonds there are capped with H or OH. That potential chose which silanols to condense, and annealed the top, and r²SCAN+rVV10 then chose among several forms. For this record DFT relaxed all but the 34 held atoms of the slab's 95 (Si₂₉H₈O₅₈), in a periodic cell of 12.05 by 12.04 Å at 91° (1.45 nm²) that is 27.5 Å high.", "dft": "Plane-wave PAW DFT, with a cutoff of 540 eV (around which the plane waves fade out), the Γ point alone, Gaussian smearing of 0.02 eV and a dipole correction. Each gas is one molecule in a box, at the same cutoff. Structures were converged on r²SCAN+rVV10's own forces, to 0.03 eV/Å unless a doubt says otherwise, by our optimiser, in which a learned potential only chooses the next point. Each energy is then a single point with a search for lower electronic states, magnetic ones included. The values in HSE06-D3(BJ), rev-vdW-DF2, RPBE and ωB97M-V are such single points on r²SCAN+rVV10's structures, and not those methods' own minima or saddles. RPBE has no dispersion term, so can put a state that dispersion binds, as it does a large adsorbed molecule, far too high.", "search": "Paths were searched with the potential PET-MAD (PET-MAD-S 1.6, learned from r²SCAN without spin), with D3(BJ) added. From 8 choices of reacting atoms it relaxed 224 poses with the bonds half made, tried to climb from 34 of them to saddles, and drove the bonds from 20 other starts, and found 19 paths, repeats included. The choices were of these sorts: S goes to a terminal O of the same Si atom; S goes to a bridging O of the same Si atom. 6 of the lowest paths were then tried in DFT. The record gives one that runs downhill from the gas if there is one, and otherwise the lowest, preferring those without side reactions. Each saddle has a negative curvature in DFT, and was followed down on both sides. A lower path, or another reaction altogether, may exist. Any barrier between the gas and the path's start wasn't searched for in DFT.", "zero_point_terms": "They are harmonic, from the vibrations of 11 atoms at and around the reacting bonds, with all the others held.", "warnings": "The optimiser's points go through the program's interface for dynamics, which can warn of a trajectory's energy whenever the search jumps to an unrelated structure. A real change of electronic state at a given structure shows against its single point, and is then listed as a doubt."}, "known_errors": ["This sort of step hasn't been checked against measurements on surfaces.", "A search with twice the effort and another seed led DFT to a highest saddle or a product over 0.1 eV lower in 8 of 28 repeated cases (by up to 1.19 eV), and to another sort of outcome in 3. On bare oxides alone, it found a lower one in 4 of 7. A finer k-mesh changed 14 cases' energies by 0.003 eV on average (0.4% of their mean size), and by at most 0.01.", "Molecules and crystals passed our check of the changes between like cases, against measured or tabulated enthalpies, which include the vibrations that these energies lack. r²SCAN+rVV10's mean errors, with their shares of the enthalpies' mean size, were 0.17 eV (5%) for 19 sublimations of halides, 0.10 eV (9%) for 13 gaseous dimers and adducts, 0.31 eV (33%) for 9 gas reactions that each exchange two to four F for Cl (half of it from InF₃ alone) and 0.33 eV (35%) for 4 reactions that form gaseous acetylacetonates. In the first two groups its values mostly lie above the enthalpies. On r²SCAN+rVV10's structures the four shares were 4, 8, 50 and 52% in HSE06-D3(BJ); 11, 10, 39 and 46% in rev-vdW-DF2; 43, 42, 41 and 53% in RPBE; 4, 5, 35 and 24% in ωB97M-V.", "Energies are electronic ones, extrapolated to no smearing, with no zero-point, thermal or entropy terms and no spin–orbit coupling. They hold for this slab and coverage, and the slab's size wasn't varied for this case.", "Products in which the halogen has also taken the site of one of the surface's O weren't sought, so the series leave out the few that turned up. "], "doubts": ["This is one patch of 1.5 nm² of one glass, whose sites differ from each other and from other patches'. It has strained small rings, and hollows about 5 Å deep. Its two silanols are a vicinal pair, with no hydrogen bond. One top Si is strongly flattened, and may be unusually reactive.", "The reacting Si is in a strained three-membered ring, so it's probably more reactive than most of a silica surface.", "Some of these results are doubtful; see the notes after them."], "reacting_bonds": {"site_and_mechanism": "S goes to a bridging O of the same Si atom", "bonds_to_form": ["Br98–Si79", "S96–O80"], "bonds_to_break": ["S96–Br98"], "bonds_free_to_break_or_stay": ["O80–Si79"]}, "outcome": "One saddle was found on the path.", "values": [{"quantity": "barrier", "definition": "The energy of the saddle less that of the adsorbed complex. The path itself starts 0.32 eV above the latter, and no barrier between those two was calculated.", "eV": {"r²SCAN+rVV10": 1.72, "HSE06-D3(BJ)": 1.9, "rev-vdW-DF2": 1.66, "RPBE": 1.79, "ωB97M-V": 2.08}, "agreement": "The slab's 4 methods with dispersion span 0.42 eV, or 24% of r²SCAN+rVV10's value.", "zero_point_term_to_add_eV": {"r²SCAN+rVV10": -0.02}}, {"quantity": "saddle's energy from the gas", "definition": "The energy of the saddle less that of the reactants apart. It's negative where the saddle lies below the gas's level.", "eV": {"r²SCAN+rVV10": 0.92, "HSE06-D3(BJ)": 0.99, "rev-vdW-DF2": 0.96, "RPBE": 2.05, "ωB97M-V": 1.14}, "agreement": "The slab's 4 methods with dispersion agree on the sign, and span 0.22 eV, or 24% of r²SCAN+rVV10's value. RPBE, without dispersion, has the same sign as r²SCAN+rVV10.", "zero_point_term_to_add_eV": {"r²SCAN+rVV10": 0.02}}, {"quantity": "reverse barrier", "definition": "The energy of the saddle less that of the path's end.", "eV": {"r²SCAN+rVV10": 1.99, "HSE06-D3(BJ)": 2.21, "rev-vdW-DF2": 1.66, "RPBE": 1.77, "ωB97M-V": 2.36}, "agreement": "The slab's 4 methods with dispersion span 0.70 eV, or 35% of r²SCAN+rVV10's value.", "zero_point_term_to_add_eV": {"r²SCAN+rVV10": -0.02}}, {"quantity": "largest rise", "definition": "Each method's own largest rise from one state to a later one, between the reactants and the products, among the states that it calculated. In r²SCAN+rVV10 it's from the adsorbed complex to the saddle.", "eV": {"r²SCAN+rVV10": 1.72, "HSE06-D3(BJ)": 1.9, "rev-vdW-DF2": 1.66, "RPBE": 2.05, "ωB97M-V": 2.08}, "agreement": "The slab's 4 methods with dispersion span 0.42 eV, or 24% of r²SCAN+rVV10's value.", "zero_point_term_to_add_eV": {"r²SCAN+rVV10": -0.02}}, {"quantity": "adsorption energy", "definition": "The energy of the adsorbed complex less that of the reactants apart. It's negative where the gas binds, before it reacts. Only places near the reacting sites were searched.", "eV": {"r²SCAN+rVV10": -0.8, "HSE06-D3(BJ)": -0.92, "rev-vdW-DF2": -0.7, "RPBE": 0.26, "ωB97M-V": -0.94}, "agreement": "The slab's 4 methods with dispersion agree on the sign, and span 0.24 eV, or 30% of r²SCAN+rVV10's value. RPBE, without dispersion, has the opposite sign to r²SCAN+rVV10.", "zero_point_term_to_add_eV": {"r²SCAN+rVV10": 0.04}}, {"quantity": "reaction energy", "definition": "The energy of the path's end less that of the reactants apart. It's negative where the step releases energy. The product is the minimum in which this path ends, and may not be the lowest.", "eV": {"r²SCAN+rVV10": -1.08, "HSE06-D3(BJ)": -1.22, "rev-vdW-DF2": -0.7, "RPBE": 0.28, "ωB97M-V": -1.22}, "agreement": "The slab's 4 methods with dispersion agree on the sign, and span 0.52 eV, or 48% of r²SCAN+rVV10's value. RPBE, without dispersion, has the opposite sign to r²SCAN+rVV10.", "zero_point_term_to_add_eV": {"r²SCAN+rVV10": 0.03}}], "rate_constants": {"about": "log₁₀ of rates in s⁻¹ over one saddle at one site, by harmonic transition-state theory. Each takes its method's energies, and r²SCAN+rVV10's quantum vibrations of the atoms that the zero-point terms cover, with those under 50 cm⁻¹ raised to that. The spread is that of the methods with dispersion. It isn't the whole error, since tunnelling, other paths, anharmonic motion and the other atoms' entropy are left out. None is given where a barrier is too low for the theory, or from a molecule that the method binds by under 3kT. They haven't been checked against measurements, and aren't rates of growth or etching.", "tables": [{"of": "From the gas over the saddle. It's for a free site and an ideal gas at 1 Torr, and holds while adsorbed molecules mostly desorb again. None is given where they would mostly fill the site.", "rates": [{"celsius": 150, "log10_per_second": {"r²SCAN+rVV10": -12.1, "HSE06-D3(BJ)": -13.0, "rev-vdW-DF2": -12.7, "RPBE": -25.6, "ωB97M-V": -14.8}, "spread_in_decades": 2.7}, {"celsius": 250, "log10_per_second": {"r²SCAN+rVV10": -9.8, "HSE06-D3(BJ)": -10.5, "rev-vdW-DF2": -10.3, "RPBE": -20.7, "ωB97M-V": -12.0}, "spread_in_decades": 2.2}, {"celsius": 350, "log10_per_second": {"r²SCAN+rVV10": -8.3, "HSE06-D3(BJ)": -8.9, "rev-vdW-DF2": -8.6, "RPBE": -17.4, "ωB97M-V": -10.1}, "spread_in_decades": 1.8}]}, {"of": "From the adsorbed complex over the saddle. The molecule can desorb instead, so this doesn't rank gases by how readily they react.", "rates": [{"celsius": 150, "log10_per_second": {"r²SCAN+rVV10": -7.4, "HSE06-D3(BJ)": -9.6, "rev-vdW-DF2": -6.7, "RPBE": null, "ωB97M-V": -11.8}, "spread_in_decades": 5.1}, {"celsius": 250, "log10_per_second": {"r²SCAN+rVV10": -3.5, "HSE06-D3(BJ)": -5.3, "rev-vdW-DF2": -2.9, "RPBE": null, "ωB97M-V": -7.0}, "spread_in_decades": 4.1}, {"celsius": 350, "log10_per_second": {"r²SCAN+rVV10": -0.8, "HSE06-D3(BJ)": -2.3, "rev-vdW-DF2": -0.4, "RPBE": null, "ωB97M-V": -3.8}, "spread_in_decades": 3.4}]}, {"of": "Backwards from the path's end over the saddle.", "rates": [{"celsius": 150, "log10_per_second": {"r²SCAN+rVV10": -11.3, "HSE06-D3(BJ)": -14.0, "rev-vdW-DF2": -7.4, "RPBE": -8.6, "ωB97M-V": -15.7}, "spread_in_decades": 8.3}, {"celsius": 250, "log10_per_second": {"r²SCAN+rVV10": -6.8, "HSE06-D3(BJ)": -8.9, "rev-vdW-DF2": -3.6, "RPBE": -4.6, "ωB97M-V": -10.4}, "spread_in_decades": 6.8}, {"celsius": 350, "log10_per_second": {"r²SCAN+rVV10": -3.7, "HSE06-D3(BJ)": -5.5, "rev-vdW-DF2": -1.1, "RPBE": -1.9, "ωB97M-V": -6.7}, "spread_in_decades": 5.6}]}]}, "states": {"about": "All of these are r²SCAN+rVV10's, unless a key names another method. An atom's number is its place in the cell, and a bonded neighbour is any atom within about 1.3 times the sum of the covalent radii, which at a saddle can be a mere contact. Energies count from the surface before the step, with any arriving gas far away. An imaginary wavenumber is from DFT's curvature along a direction that the optimiser's model gave, so its size is a lower limit. Stiff vibrations are the harmonic ones above 1300 cm⁻¹, of the atoms around the reacting bonds alone. A slab's gap and edges are those of the whole thin slab at its k-points, surface states and underside included, so they aren't the material's own. Where a molecule has no bound empty level, its LUMO is a state of its box. The dipole is the whole cell's, and is positive where its positive end is on top.", "in_order": [{"state": "the surface before the step", "is": "a minimum", "lengths_Å": {"O80–Si79": 1.67}, "stiff_vibrations_per_cm": [3891], "bonded_neighbours_Å": {"Si79": "O94 1.62, O70 1.62, O68 1.65, O80 1.67", "O80": "Si75 1.67, Si79 1.67"}, "bader_charges_e": {"Si79": 3.34, "O80": -1.67}, "gap_eV": {"r²SCAN+rVV10": 5.78, "HSE06-D3(BJ)": 6.88}, "band_edges_from_the_vacuum_eV": {"r²SCAN+rVV10": {"highest_filled": -7.84, "lowest_empty": -2.07}, "HSE06-D3(BJ)": {"highest_filled": -8.77, "lowest_empty": -1.89}}, "dipole_e_Å": -0.31}, {"state": "the arriving gas", "is": "a molecule of SOBr₂", "lengths_Å": {"S96–Br98": 2.27}, "bonded_neighbours_Å": {"S96": "O97 1.44, Br98 2.27, Br99 2.27", "Br98": "S96 2.27"}, "bader_charges_e": {"S96": 1.52, "Br98": -0.16}, "homo_lumo_gap_eV": {"r²SCAN+rVV10": 3.63, "HSE06-D3(BJ)": 4.46}}, {"state": "the adsorbed complex", "is": "a minimum off the path, the lowest that was found with the gas whole, which may lie at another site", "energy_eV": -0.8, "lengths_Å": {"S96–Br98": 2.23, "O97–Si71": 1.87, "S96–Si71": 2.79}, "stiff_vibrations_per_cm": [3866], "bonded_neighbours_Å": {"Si71": "O66 1.71, O65 1.71, O90 1.73, O78 1.73, O97 1.87", "S96": "O97 1.52, Br99 2.21, Br98 2.23", "O97": "S96 1.52, Si71 1.87", "Br98": "S96 2.23"}, "bader_charges_e": {"Si71": 3.33, "S96": 1.43, "O97": -1.36, "Br98": -0.05, "sum over the atoms from the gas": -0.02}, "gap_eV": {"r²SCAN+rVV10": 2.75, "HSE06-D3(BJ)": 3.94}, "dipole_e_Å": 0.14, "other_bonds_since_the_reactants": "Si71–O97 formed"}, {"state": "the path's start", "is": "a minimum", "energy_eV": -0.48, "lengths_Å": {"Br98–Si79": 3.88, "S96–O80": 3.53, "S96–Br98": 2.25, "O80–Si79": 1.67}}, {"state": "the saddle", "is": "a saddle", "energy_eV": 0.92, "lengths_Å": {"Br98–Si79": 2.43, "S96–O80": 2.22, "S96–Br98": 2.45, "O80–Si79": 2.3}, "angles_deg": {"S96–Br98–Si79": 97, "O80–Si79–Br98": 73, "Br98–S96–O80": 74, "Si79–O80–S96": 109}, "imaginary_wavenumber_per_cm": 160, "stiff_vibrations_per_cm": [3801], "bonded_neighbours_Å": {"Si79": "O94 1.61, O70 1.63, O68 1.63, Br98 2.43", "O80": "Si75 1.61", "S96": "O97 1.44, Br99 2.33, Br98 2.45", "Br98": "Si79 2.43, S96 2.45"}, "bader_charges_e": {"Si79": 3.2, "O80": -1.47, "S96": 1.66, "Br98": -0.31, "sum over the atoms from the gas": -0.08}, "gap_eV": {"r²SCAN+rVV10": 2.68, "HSE06-D3(BJ)": 3.58}, "dipole_e_Å": -0.41}, {"state": "the path's end", "is": "a minimum", "energy_eV": -1.08, "lengths_Å": {"Br98–Si79": 2.24, "S96–O80": 1.63, "S96–Br98": 4.0, "O80–Si79": 3.42}, "stiff_vibrations_per_cm": [3785], "bonded_neighbours_Å": {"Si79": "O70 1.60, O94 1.61, O68 1.64, Br98 2.24", "O80": "S96 1.63, Si75 1.67", "S96": "O97 1.44, O80 1.63, Br99 2.30", "Br98": "Si79 2.24"}, "bader_charges_e": {"Si79": 3.23, "O80": -1.45, "S96": 2.06, "Br98": -0.71, "sum over the atoms from the gas": -0.12}, "gap_eV": {"r²SCAN+rVV10": 4.02, "HSE06-D3(BJ)": 4.93}, "dipole_e_Å": -0.58}]}, "structures": {"about": "Positions in Å of the reacting groups and the atoms that hold them, with the vacuum along +z. The minima and saddles are r²SCAN+rVV10's. The slab is periodic in its plane, so two bonded atoms may be printed a cell apart.", "the path's start": "O68 11.75 6.08 13.34; O70 9.82 6.04 15.10; Si75 13.24 8.56 14.43; Si79 11.42 6.28 14.94; O80 12.16 7.71 15.38; O94 12.09 5.11 15.85; S96 11.00 10.29 17.48; O97 12.10 10.33 16.54; Br98 9.32 9.04 16.66; Br99 9.99 12.34 17.38", "the saddle": "O68 11.75 6.32 13.56; O70 9.68 5.59 14.94; Si75 13.42 8.68 14.52; Si79 11.08 6.42 15.05; O80 12.57 8.05 15.73; O94 11.80 5.67 16.29; S96 11.45 9.58 16.88; O97 12.17 10.65 16.25; Br98 9.79 8.43 15.49; Br99 9.74 10.77 17.92", "the path's end": "O68 11.54 6.13 13.28; O70 9.54 5.17 14.82; Si75 13.43 8.77 14.59; Si79 10.78 6.18 14.73; O80 12.92 8.44 16.15; O94 11.81 5.82 15.91; S96 12.86 9.57 17.33; O97 12.14 10.71 16.81; Br98 9.88 8.21 15.03; Br99 11.44 8.36 18.67"}, "notes_on_the_results": {"doubts": ["Another proposed path, which might be lower, came to nothing in DFT. It reacted in another way first.", "In the adsorbed complex, from which the barrier counts, the gas is bonded to Si71 and not to the reacting site. In r²SCAN+rVV10 0.32 eV of that value is its move from there to the path's start."]}, "run_times": ["search for a molecule's low forms with the learned potential OrbMol-v2 (4 atoms): 17 s on 8 vCPUs (AMD EPYC).", "search for the step's paths with the learned potential PET-MAD and D3(BJ) (99 atoms): 4,668 s on 16 vCPUs (AMD EPYC).", "r²SCAN+rVV10 relaxation, with the learned potential PET-MAD choosing the steps, 9 runs (95 to 99 atoms): 36 to 157 s each on 16 vCPUs (AMD EPYC, AMD EPYC 9755, Intel Xeon, Intel Xeon 6975P-C).", "r²SCAN+rVV10 single point, with a search for lower electronic states, 12 runs (95 to 99 atoms): 40 to 88 s each on 16 vCPUs (AMD EPYC, AMD EPYC 9755, Intel Xeon).", "r²SCAN+rVV10 relaxation of a molecule in the DFT code, with the learned potential PET-MAD choosing the steps (4 atoms): 22 s on 8 vCPUs (Intel Xeon).", "r²SCAN+rVV10 single point of a molecule in the DFT code, with a search for lower electronic states (4 atoms): 30 s on 8 vCPUs (AMD EPYC 9755).", "r²SCAN+rVV10 search for saddles and their ends in the DFT code, with the learned potential PET-MAD choosing the steps (99 atoms): 1,817 s on 16 vCPUs (Intel Xeon).", "search for the lowest product with the learned potential PET-MAD and D3(BJ) (99 atoms): 600 s on 16 vCPUs (AMD EPYC).", "rev-vdW-DF2 single point of a molecule in the DFT code, with a search for lower electronic states (4 atoms): 13 s on 8 vCPUs (AMD EPYC).", "RPBE single point of a molecule in the DFT code, with a search for lower electronic states (4 atoms): 9 s on 8 vCPUs (AMD EPYC).", "HSE06-D3(BJ) single point of a molecule in the DFT code, with a search for lower electronic states (4 atoms): 25 s on 8 vCPUs (Intel Xeon).", "ωB97M-V single point of a molecule in the DFT code, with a search for lower electronic states (4 atoms): 37 s on 8 vCPUs (AMD EPYC).", "rev-vdW-DF2 single point, with a search for lower electronic states (95 atoms): 44 s on 16 vCPUs (AMD EPYC).", "RPBE single point, with a search for lower electronic states (95 atoms): 34 s on 16 vCPUs (AMD EPYC).", "HSE06-D3(BJ) single point, with a search for lower electronic states (95 atoms): 11 s on one H200.", "ωB97M-V single point, with a search for lower electronic states (95 atoms): 21 s on one H200.", "rev-vdW-DF2 single points on 3 structures in the DFT code, with a search for lower electronic states (99 atoms): 109 s on 16 vCPUs (AMD EPYC).", "RPBE single points on 3 structures in the DFT code, with a search for lower electronic states (99 atoms): 65 s on 16 vCPUs (AMD EPYC).", "HSE06-D3(BJ) single points on 3 structures in the DFT code, with a search for lower electronic states (99 atoms): 57 s on one H100.", "ωB97M-V single points on 3 structures in the DFT code, with a search for lower electronic states (99 atoms): 90 s on one H100.", "r²SCAN+rVV10 force constants by finite differences in the DFT code, 4 runs (95 to 99 atoms): 499 to 766 s each on 16 vCPUs (AMD EPYC, Intel Xeon).", "r²SCAN+rVV10 force constants by finite differences in the DFT code (4 atoms): 52 s on 8 vCPUs (AMD EPYC)."]}